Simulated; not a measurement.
{"formula": "NaSr2SbO", "space_group": "P4/mmm", "property": "effective masses", "method": {"name": "r²SCAN+rVV10 without spin–orbit coupling or phonons, as the bare bands' conductivity masses, averaged over each edge's carriers at 300 K", "program": "The DFT code and BoltzTraP2 26.3.1", "known_error": "In our tests against HSE06 with spin–orbit coupling, r²SCAN's mean masses were 8% off for the electrons of 12 semiconductors and 13% off for the holes of nine, which were mostly too light."}, "notes": ["A carrier's mass is the harmonic mean over directions.", "The distance to the next band is the least at one k-point, among the states within 0.1 eV of the edge.", "Spin–orbit coupling on its heavy atoms can change the masses markedly.", "The remaining notes are on the crystal's structure and ground state.", "Without spin–orbit coupling, a narrow gap in r²SCAN+rVV10 of a compound of Sb, Te, Hg or Tl can be too wide as well as too narrow.", "With spin–orbit coupling a gap in r²SCAN+rVV10 is usually too narrow, so it needn't be nearer the real one than the gap without."], "values": {"electron_mass_mₑ": 0.21, "electron_masses_by_direction_mₑ": {"in the ab plane": 0.33, "along c": 0.12}, "electron_density_of_states_mass_mₑ": 0.22, "effective_density_of_conduction_states_at_300_K_per_cm3": 2.6e+18, "conduction_bottom_at": "Γ", "distance_to_the_next_conduction_band_eV": 1.39, "hole_mass_mₑ": 0.2, "hole_masses_by_direction_mₑ": {"in the ab plane": 0.69, "along c": 0.083}, "hole_density_of_states_mass_mₑ": 0.32, "effective_density_of_valence_states_at_300_K_per_cm3": 4.5e+18, "valence_top_at": "Γ", "distance_to_the_next_valence_band_eV": 0.25}, "structure": {"cell": {"a": 5.06, "c": 4.749}, "sites": [["Na", "1a", 0, 0, 0], ["Sr", "2e", 0, 0.5, 0.5], ["Sb", "1c", 0.5, 0.5, 0], ["O", "1b", 0, 0, 0.5]], "relaxed_in": "r²SCAN+rVV10", "starting_structure": "a calculated one from the Alexandria database"}, "ground_state": {"method": "r²SCAN+rVV10", "program": "dft", "energy_above_hull_meV_per_atom": 14, "magnetic_order": "none"}, "run_times": {"this_property": ["r²SCAN+rVV10 single point with band energies, 4 runs (5 atoms, 180 k-points): from 8 s (bands at 54 k-points) to 10 s (bands at 64 k-points) on 4 vCPUs (Intel Xeon), summing to 36 s.", "r²SCAN+rVV10 single point with band energies, 2 runs (5 atoms, 180 k-points, bands at 320 k-points): 7 to 9 s each on 16 vCPUs (Intel Xeon).", "BoltzTraP2, band interpolation and Boltzmann transport (5 atoms, 4 bands, 302 irreducible k-points): 14 s on 4 vCPUs (AMD EPYC).", "Together these used 7.6 vCPU-minutes."]}}